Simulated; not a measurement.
{"formula": "AgGaAl", "space_group": "I4mm", "property": "orbital make-up of the electronic states", "method": {"name": "r²SCAN, with Löwdin's projections of the states", "program": "our DFT code", "known_error": "In our tests on 61 crystals, our DFT code and VASP agreed within 0.05 eV on a centre and 1 point on a share nine times in ten, but another choice of orbitals often changes a share by 10 to 60% of itself, and typically moves a centre by 0.1 eV, or by 0.3 for an early metal's d and 0.7 for a metal's p."}, "notes": ["Our DFT code projects the states on free atoms' orbitals, made orthogonal by Löwdin's method, and our own script averages over energy, so counts and shares are approximate.", "A shell's centre is the mean energy of the middle 80% of its filled states, over all its element's atoms, and its marks are the means around their 10% and 90% points. Its count includes its share of the bonds, so a formally empty shell has one too.", "Energies are from the Fermi level, and states are counted down to −12 eV, or −17 for Ga 4s, Ga 4p and Al 3p. A shell may have gaps between its marks, so its centre is a mean and needn't be a level. Weight in a distant band can pull a mark far out, and the centre too.", "Densities of states are of both spins, and are converged to about 5%, except beside narrow peaks and in dips. Those at the Fermi level are averaged over about 0.1 eV, so beside a steep edge they take in its tail.", "The rest of the states lies in shells that aren't named, such as most elements' outer s, or in no orbital, as between the atoms. Most metals' empty p shells aren't projected on, so their neighbours' counts and shares take in part of that weight."], "values": {"filled_shells": {"Ag 4d": {"electrons_per_atom": 9.8, "centre_eV": -5.61, "lower_mark_eV": -6.8, "upper_mark_eV": -4.3}, "Ga 4s": {"electrons_per_atom": 1.3, "centre_eV": -5.72, "lower_mark_eV": -10.2, "upper_mark_eV": -0.9}, "Ga 4p": {"electrons_per_atom": 2.1, "centre_eV": -4.25, "lower_mark_eV": -8.8, "upper_mark_eV": -0.9}, "Al 3p": {"electrons_per_atom": 2.2, "centre_eV": -4.55, "lower_mark_eV": -8.9, "upper_mark_eV": -0.9}}, "states_at_the_fermi_level_per_eV_per_atom": 0.36, "mean_states_per_eV_per_atom_in_ranges_from_the_fermi_level": {"−1.5 to 0 eV": 0.31, "−0.3 to 0 eV": 0.32, "0 to 0.3 eV": 0.38, "0 to 1.5 eV": 0.35}, "shares_at_the_fermi_level_percent": {"Ga 4p": 29, "Al 3p": 26, "Ga 4s": 12, "Ag 4d": 6, "the rest": 26}, "states_at_the_fermi_level_per_eV_per_atom_of_its_element": {"Ag 4d": 0.065, "Ga 4s": 0.13, "Ga 4p": 0.31, "Al 3p": 0.28}}, "structure": {"cell": {"a": 2.866, "c": 12.296}, "sites": [["Ag", "2a", 0, 0, 0], ["Ga", "2a", 0, 0, 0.3224], ["Al", "2a", 0, 0, 0.6589]], "relaxed_in": "r²SCAN", "starting_structure": "a calculated one from the Alexandria database"}, "ground_state": {"method": "r²SCAN", "program": "our DFT code", "energy_above_hull_meV_per_atom": 94, "magnetic_order": "none"}, "notes_on_the_results": {"notes": ["Within 1.5 eV of the Fermi level the density of states, per eV and atom and averaged over about 0.1 eV, is highest (0.39) at +0.10 eV. Within 1.5 eV of the Fermi level it is lowest (0.29) at −0.45 eV."]}, "run_times": {"this_property": ["Our DFT code, r²SCAN single point with density of states (3 atoms, 13×13×13 k-mesh, 23×23×23 k-mesh for the density of states): 45 s on 4 vCPUs (AMD EPYC)."]}}